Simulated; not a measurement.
{"formula": "In2GeIBrCl2", "space_group": "I4mm", "property": "band gap", "method": {"name": "HSE06, without phonons or spin–orbit coupling, but for the values that name the coupling", "program": "dft", "known_error": "In our tests on 31 oxides and halides of Zn, Cd, Ga, In, Ge, Sn or Sb, HSE06's gap was nearly always narrower than the measured one, by 0.55 eV on average."}, "notes": ["The change that spin–orbit coupling makes to the gap is from HSE06 made self-consistent with it.", "Coordinates of k are in the reciprocal axes of the conventional cell."], "values": {"band_gap_eV": 1.91, "gap_type": "direct", "valence_top_at": "zone-boundary point k = (0.5, 0.5, 0)", "conduction_bottom_at": "zone-boundary point k = (0.5, 0.5, 0)", "least_direct_gap_eV": 1.91, "band_gap_with_spin_orbit_eV": 1.85, "least_direct_gap_with_spin_orbit_eV": 1.85}, "structure": {"cell": {"a": 5.131, "c": 16.875}, "sites": [["In", "2a", 0, 0, 0], ["In", "2a", 0, 0, 0.276], ["Ge", "2a", 0, 0, 0.6233], ["I", "2a", 0, 0, 0.8025], ["Br", "2a", 0, 0, 0.4592], ["Cl", "4b", 0, 0.5, 0.1244]], "relaxed_in": "r²SCAN+rVV10", "starting_structure": "a calculated one from the Open Quantum Materials Database"}, "ground_state": {"method": "r²SCAN+rVV10", "program": "dft", "energy_above_hull_meV_per_atom": 168, "band_gap_eV": 1.48, "band_gap_with_spin_orbit_eV": 1.42, "magnetic_order": "none"}, "run_times": {"this_property": ["HSE06 single point with band energies, 2 runs (7 atoms): 8 s (25 k-points, bands at 1 k-point) and 32 s (64 k-points, bands at 3 k-points) on 16 vCPUs (Intel Xeon).", "HSE06+SOC single point with band energies (7 atoms, 25 k-points, bands at 1 k-point): 34 s on 16 vCPUs (Intel Xeon).", "Together these used 20 vCPU-minutes."]}}